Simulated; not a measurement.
{"formula": "Sr4Ti5Si4O22", "space_group": "C2/m", "property": "effective masses", "method": {"name": "r²SCAN without spin–orbit coupling or phonons, as the bare bands' conductivity masses, averaged over each edge's carriers at 300 K", "program": "The DFT code and BoltzTraP2 26.3.1", "known_error": "We have no test on bands as narrow as its holes', whose masses depend strongly on the functional, and whose real carriers often hop as small polarons, while in our tests the electrons' masses of 12 semiconductors were 8% off HSE06's."}, "notes": ["A carrier's mass is the harmonic mean over directions.", "The distance to the next band is the least at one k-point, among the states within 0.1 eV of the edge.", "Values are capped at 50 mₑ. A heavier mass is only rough, and the interpolation's noise can make it far too light.", "Coordinates of k are in the reciprocal axes of the conventional cell.", "The remaining notes are on the crystal's structure and ground state.", "The gap in r²SCAN is typically 20 to 30% too narrow, by our tests."], "structure": {"cell": {"a": 13.962, "b": 5.631, "c": 11.887, "beta": 114.35}, "sites": [["Sr", "4i", 0.265, 0, 0.233], ["Sr", "4i", 0.4538, 0, 0.7604], ["Ti", "2a", 0, 0, 0], ["Ti", "4h", 0, 0.2574, 0.5], ["Ti", "4i", 0.2265, 0, 0.4995], ["Si", "4i", 0.0943, 0, 0.7701], ["Si", "4i", 0.3427, 0, 0.9534], ["O", "4i", 0.0302, 0, 0.8563], ["O", "4i", 0.0951, 0, 0.5004], ["O", "4i", 0.2215, 0, 0.8449], ["O", "4i", 0.3534, 0, 0.0905], ["O", "4i", 0.4075, 0, 0.5006], ["O", "8j", 0.0635, 0.2348, 0.6819], ["O", "8j", 0.1055, 0.2604, 0.0814], ["O", "8j", 0.2083, 0.2499, 0.3819]], "relaxed_in": "r²SCAN", "starting_structure": "a measured one from the Crystallography Open Database"}, "values": {"electron_mass_mₑ": 0.97, "electron_masses_by_direction_mₑ": {"along a": 0.61, "along b": 0.69, "normal to the ab plane": "over 50"}, "electron_density_of_states_mass_mₑ": 1.8, "effective_density_of_conduction_states_at_300_K_per_cm3": 6.2e+19, "conduction_bottom_at": "zone-boundary point k = (0, 0, 0.5)", "distance_to_the_next_conduction_band_eV": 0.49, "hole_mass_mₑ": 6.8, "hole_masses_by_direction_mₑ": {"along b": 2.5, "at 4° from a": 27, "at 4° from the normal to the ab plane": "over 50"}, "hole_density_of_states_mass_mₑ": 7.4, "effective_density_of_valence_states_at_300_K_per_cm3": 5.1e+20, "valence_top_at": "zone-boundary point k = (0, 0, 0.5)", "distance_to_the_next_valence_band_eV": 0.06}, "ground_state": {"method": "r²SCAN", "program": "dft", "energy_above_hull_meV_per_atom": 0, "magnetic_order": "none"}, "notes_on_the_results": {"notes": ["Electrons, whose edge lies at the zone-boundary point k = (0, 0, 0.5): 0.61 mₑ along a, 0.69 along b and over 100000 normal to the ab plane, with a harmonic mean of 0.97. Their density-of-states mass, with all bands and valleys, is 1.84 mₑ. At the edge's own wavevector, the next band lies 0.59 eV higher. Among the states within 0.1 eV of the edge, that vertical distance falls to about 0.49 eV.", "Holes, whose edge lies at the zone-boundary point k = (0, 0, 0.5): 2.49 mₑ along b, 26.9 at 4° from a and 220 at 4° from the normal to the ab plane, with a harmonic mean of 6.77. Their density-of-states mass, with all bands and valleys, is 7.40 mₑ. At the edge's own wavevector, the next band lies 0.22 eV lower. Among the states within 0.1 eV of the edge, that vertical distance falls to about 0.06 eV."]}, "run_times": {"this_property": ["r²SCAN single point with band energies, 5 runs (35 atoms, 24 k-points): from 13 s (bands at 43 k-points) to 44 s (bands at 320 k-points) on 16 vCPUs (AMD EPYC), summing to 2.9 min.", "r²SCAN single point with band energies (35 atoms, 24 k-points, bands at 1 k-point): 18 s on 4 vCPUs (AMD EPYC).", "BoltzTraP2, band interpolation and Boltzmann transport (35 atoms, 7 bands, 466 irreducible k-points): 7 s on 4 vCPUs (AMD EPYC).", "Together these used 49 vCPU-minutes."]}}